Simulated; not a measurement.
{"material": "amorphous As₆Se₉₄", "nominal_atomic_percent": {"As": 6.0, "Se": 94.0}, "how_its_cells_were_made": "A learned potential (a NEP) cooled 6 melts of about 100 atoms (starting temperature 1200 K) at 0.7 K/ps, under 0.3 GPa, and another, PET-MAD, annealed them. VASP, in r²SCAN+rVV10 without spin, then relaxed each glass's atoms and volume at 0 K. The melts were cooled under a load, which was chosen to bring six trial glasses near their measured densities. So fast a quench leaves more disorder than a real glass has, and the composition may really crystallise or unmix.", "cell": "Number 5 of 6. One cell's values scatter about the glass's.", "atoms_in_the_cell": {"As": 6, "Se": 94}, "structure": {"method": "A learned potential's quench, last relaxed in r²SCAN+rVV10 by our DFT code.", "cubic_cell_side_angstrom": 14.67, "positions_angstrom": {"As": [[10.24, 1.53, 2.23], [3.73, 6.38, 12.47], [1.94, 6.08, 5.61], [10.37, 7.11, 9.68], [10.49, 3.9, 12.55], [11.35, 10.62, 10.49]], "Se": [[7.44, 6.33, 1.51], [3.78, 14.34, 6.4], [7.78, 11.82, 14.63], [0.11, 1.22, 5.91], [11.24, 13.75, 8.83], [13.26, 14.5, 0.02], [9.67, 8.96, 11.04], [0.34, 6.87, 7.32], [14.58, 14.33, 3.26], [12.15, 0.34, 10.54], [6.1, 3.51, 5.8], [3.55, 6.81, 1.29], [14.14, 10.57, 3.54], [9.13, 10.61, 5.41], [13.38, 4.98, 13.68], [12.44, 13.72, 4.22], [8.22, 0.99, 3.46], [6.69, 2.52, 2.54], [1.77, 11.42, 8.06], [3.15, 10.05, 11.44], [3.63, 14.04, 11.76], [6.12, 9.5, 7.59], [3.25, 11.17, 6.23], [3.83, 7.4, 6.21], [7.14, 12.63, 12.54], [4.9, 4.62, 7.53], [12.9, 1.68, 7.17], [13.98, 3.21, 10.79], [11.01, 13.88, 2.41], [14.67, 12.76, 7.36], [9.12, 12.93, 5.75], [14.54, 13.02, 1.34], [5.76, 1.38, 0.71], [7.51, 5.08, 4.84], [10.98, 8.36, 7.73], [5.93, 0.07, 5.72], [12.16, 10.21, 2.28], [4.9, 2.94, 11.36], [8.22, 3.33, 11.92], [6.51, 4.83, 14.59], [6.14, 6.27, 12.8], [14.24, 13.9, 11.11], [13.55, 10.98, 13.54], [2.53, 2.81, 3.69], [2.77, 4.08, 6.72], [3.65, 1.53, 12.77], [13.03, 9.2, 0.36], [2.83, 9.22, 4.99], [8.22, 2.56, 8.23], [8.96, 1.75, 10.32], [9.96, 3.43, 6.9], [7.31, 7.49, 7.91], [12.13, 5.51, 5.14], [7.37, 13.46, 7.18], [13.37, 8.35, 11.65], [13.83, 3.84, 1.04], [4.83, 12.73, 13.23], [0.61, 4.61, 12.33], [3.44, 4.66, 10.74], [2.93, 5.18, 14.38], [0.19, 5.5, 2.33], [0.38, 3.17, 4.45], [6.4, 10.68, 9.59], [5.11, 11.91, 3.17], [13.54, 5.11, 7.09], [10.25, 5.07, 14.63], [2.19, 1.75, 1.55], [12.55, 6.45, 10.57], [6.13, 6.42, 3.44], [2.87, 10.38, 0.4], [9.63, 8.81, 0.2], [1.81, 8.4, 1.07], [12.87, 11.23, 7.02], [13.23, 6.75, 3.54], [10.1, 7.16, 13.32], [14.65, 9.39, 9.94], [2.07, 8.39, 10.03], [9.69, 12.28, 9.86], [3.91, 0.2, 1.59], [3.92, 1.09, 8.35], [5.35, 9.37, 11.26], [8.16, 10.14, 3.31], [10.92, 1.59, 5.75], [0.64, 2.66, 9.04], [13.78, 9.58, 5.61], [9.22, 7.28, 6.55], [7.34, 9.51, 0.1], [1.91, 0.56, 9.42], [9.26, 1.04, 0.08], [5.9, 9.71, 3.79], [2.93, 11.58, 2.46], [11.1, 1.78, 13.53], [11.52, 11.73, 12.63], [0.03, 0.54, 12.99]]}}, "density": {"method": "The volume that VASP's r²SCAN+rVV10 gave after the learned potential's quench.", "known_error": "It was about 4% under the measured density in 32 chalcogenide glasses and films.", "g_per_cm3": 4.14}, "thermal_conductivity": {"method": "Calculated by the harmonic theory of Allen and Feldman, in r²SCAN+rVV10 without spin, by our plane-wave PAW DFT code. That relaxed the cell's atoms again at its volume, to 0.003 eV/Å, and found its force constants by perturbation theory, at 300 eV and Γ. They were interpolated to 4×4×4 wavevectors, with the long-ranged forces of the Born charges. A mode's diffusivity sums its couplings to the others by the heat flux, and we gave that sum's delta function a Gaussian's standard deviation of 0.34 meV, which is four spacings of the lower half of the modes. The modes have Bose–Einstein statistics, and the structure is frozen at every temperature. Anharmonicity, the long free paths of sound waves, any electrons' heat and a film's interfaces are left out.", "known_error": "It usually reads low, and it failed its check on changes. For about 35 chalcogenide glasses and films at room temperature, it gave a median of about 0.75 of the measured value, and 0.6 to 1.15 for eight in ten. Most bulk selenides read about 0.7, as did Ge₂Sb₂Te₅, the best-measured film, while one laboratory's films and two Te-rich glasses mostly read high. It followed the changes among bulk Ge–Ga–Se glasses, but among like tellurides it did worse than assuming none. Other temperatures are unchecked, and many such glasses soften or crystallise below 600 K.", "at_300_k_w_per_m_k": 0.132, "along_x_y_and_z_at_300_k_w_per_m_k": [0.126, 0.127, 0.142], "by_temperature_w_per_m_k": {"100 K": 0.122, "150 K": 0.128, "200 K": 0.13, "250 K": 0.131, "300 K": 0.132, "400 K": 0.133, "500 K": 0.133, "600 K": 0.133}}, "dielectric_response": {"method": "Perturbation theory in r²SCAN+rVV10 by our DFT code, on one shifted k-point, with the ions' part from the harmonic modes at Γ. One soft mode can dominate that part in a cell.", "known_error": "These weren't checked against measurements, and defect levels in a quenched cell's gap can inflate them. In 99 chalcogenide cells the electronic constant was a median 6% above that of a method in VASP, and the static one 9%.", "electronic_dielectric_constant": 7.2, "static_dielectric_constant": 8.52, "mean_born_charges_e": {"As": 1.38, "Se": -0.09}}, "run_times": ["r²SCAN+rVV10 relaxation, perturbation theory with a field and Allen–Feldman sums in our DFT code (100 atoms): 1,051 s on 16 vCPUs (AMD EPYC)."]}